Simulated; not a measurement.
{"formula": "Sn4TeSeS2", "space_group": "P2/m", "property": "phonon spectrum", "method": {"name": "harmonic phonons by finite displacements in r²SCAN+rVV10", "program": "Our DFT code for the forces and phonopy 4.13 for the interpolation, with our own scripts for the force constants and sums", "known_error": "In our tests of r²SCAN, 11 of 136 crystals with a measured structure had an imaginary mode, and in 7 crystals whose lowest mode was at 20i to 73i cm⁻¹, VASP's lay within 9 cm⁻¹ of it."}, "notes": ["The force constants are from frozen waves at 8 distinct wavevectors, on a superlattice that is at least 8 Å across.", "The electrons are smeared by 0.15 eV, which weakens any anomaly that comes from the Fermi surface.", "The zone's boundary is listed only where a wave doubles the cell.", "In a metal an imaginary mode can depend on the functional: in our test on a compound without moments, one of about 70i cm⁻¹ in r²SCAN was a real 75 in PBEsol.", "The k-points can move a metal's low modes far: in our tests a denser mesh raised one by half in one metal, and made a large imaginary one real in another.", "The dispersion's lines are in the reciprocal axes of the conventional cell, and run from Γ up to the wave that doubles the primitive cell. A point with * is interpolated, which is least sure for the lowest branches, and can make a real mode imaginary. On a superlattice under 10 Å across, a low mode with * can be off by half or more, as one was in our test of HfVGe.", "A negative frequency is an imaginary one.", "Wavevectors q are in the reciprocal axes of the conventional cell.", "The values leave out spin–orbit coupling."], "caution": "Some of these results are doubtful; see the notes after them.", "structure": {"cell": {"a": 7.295, "b": 4.231, "c": 7.322, "beta": 109.61}, "sites": [["Sn", "2m", 0.2652, 0, 0.7481], ["Sn", "2n", 0.2713, 0.5, 0.264], ["Te", "1a", 0, 0, 0], ["Se", "1f", 0, 0.5, 0.5], ["S", "1e", 0.5, 0.5, 0], ["S", "1g", 0.5, 0, 0.5]], "relaxed_in": "r²SCAN+rVV10", "starting_structure": "a calculated one from the Alexandria database"}, "values": {"has_imaginary_modes": true, "most_imaginary_frequency_cm-1": -80, "most_imaginary_at": "q = (0, 1/2, 0)", "highest_frequency_cm-1": 217, "optical_frequencies_at_gamma_cm-1": [-70, -69, -60, -12, 22, 41, 55, 56, 58, 58, 80, 82, 83, 129, 144, 147, 150, 151, 154, 164, 170], "frequencies_at_zone_boundary_cm-1": {"q = (0, 1/2, 0)": [-80, -60, 16, 49, 55, 62, 63, 65, 68, 74, 76, 76, 80, 84, 88, 102, 113, 125, 145, 149, 152, 152, 154, 164], "q = (1/2, 0, 1/2)": [-78, -44, -4, 38, 38, 44, 49, 52, 52, 61, 64, 76, 79, 83, 91, 102, 113, 125, 142, 146, 152, 161, 164, 169], "q = (1/2, 1/2, 1/2)": [-71, -69, -56, 42, 42, 46, 54, 54, 56, 56, 62, 72, 81, 81, 83, 85, 129, 144, 145, 151, 152, 159, 161, 165], "q = (1/2, 0, 0)": [32, 34, 40, 41, 50, 52, 68, 72, 72, 85, 90, 98, 103, 104, 107, 116, 117, 124, 130, 153, 156, 161, 169, 217], "q = (0, 1/2, 1/2)": [34, 43, 44, 48, 53, 55, 77, 80, 85, 85, 95, 102, 106, 107, 112, 113, 116, 121, 122, 123, 133, 142, 162, 171], "q = (0, 0, 1/2)": [35, 35, 39, 39, 50, 52, 68, 70, 77, 81, 90, 97, 101, 104, 107, 115, 122, 130, 133, 156, 156, 160, 182, 201], "q = (1/2, 1/2, 0)": [36, 42, 43, 50, 53, 56, 74, 80, 85, 92, 96, 97, 106, 106, 108, 112, 113, 124, 130, 134, 144, 147, 152, 160]}, "dispersion_cm-1": {"(ζ, 0, 0)": {"ζ = 0": [-70, -69, -60, -12, 0, 0, 0, 22, 41, 55, 56, 58, 58, 80, 82, 83, 129, 144, 147, 150, 151, 154, 164, 170], "ζ = 1/8*": [-59, -58, -34, -15, 15, 22, 34, 41, 52, 56, 61, 62, 67, 79, 80, 89, 124, 136, 146, 150, 152, 152, 168, 179], "ζ = 1/4*": [-33, -23, -8, 31, 37, 44, 51, 61, 63, 68, 73, 78, 79, 84, 94, 103, 118, 130, 141, 142, 153, 156, 172, 196], "ζ = 3/8*": [18, 20, 39, 45, 46, 48, 62, 68, 70, 81, 86, 89, 99, 99, 102, 113, 118, 128, 132, 146, 154, 159, 172, 211], "ζ = 1/2": [32, 34, 40, 41, 50, 52, 68, 72, 72, 85, 90, 98, 103, 104, 107, 116, 117, 124, 130, 153, 156, 161, 169, 217]}, "(0, ζ, 0)": {"ζ = 0": [-70, -69, -60, -12, 0, 0, 0, 22, 41, 55, 56, 58, 58, 80, 82, 83, 129, 144, 147, 150, 151, 154, 164, 170], "ζ = 1/8*": [-64, -46, -40, 15, 29, 35, 45, 52, 53, 54, 55, 69, 76, 81, 83, 85, 121, 139, 140, 143, 146, 153, 156, 164], "ζ = 1/4*": [-58, 9, 27, 41, 43, 55, 58, 66, 69, 71, 77, 85, 91, 95, 100, 102, 106, 123, 128, 130, 134, 142, 152, 156], "ζ = 3/8*": [-68, -37, 12, 44, 48, 62, 67, 68, 70, 74, 74, 82, 90, 93, 97, 103, 106, 119, 136, 142, 147, 149, 153, 154], "ζ = 1/2": [-80, -60, 16, 49, 55, 62, 63, 65, 68, 74, 76, 76, 80, 84, 88, 102, 113, 125, 145, 149, 152, 152, 154, 164]}, "(0, 0, ζ)": {"ζ = 0": [-70, -69, -60, -12, 0, 0, 0, 22, 41, 55, 56, 58, 58, 80, 82, 83, 129, 144, 147, 150, 151, 154, 164, 170], "ζ = 1/8*": [-59, -53, -43, 9, 16, 24, 42, 42, 53, 55, 60, 61, 65, 79, 80, 86, 122, 134, 146, 151, 152, 156, 171, 176], "ζ = 1/4*": [-32, -22, 25, 32, 45, 51, 51, 62, 68, 68, 74, 77, 78, 80, 90, 104, 110, 124, 143, 150, 154, 158, 173, 192], "ζ = 3/8*": [21, 22, 45, 45, 46, 48, 65, 70, 71, 80, 86, 90, 98, 99, 100, 108, 113, 134, 137, 154, 156, 158, 177, 201], "ζ = 1/2": [35, 35, 39, 39, 50, 52, 68, 70, 77, 81, 90, 97, 101, 104, 107, 115, 122, 130, 133, 156, 156, 160, 182, 201]}}, "density_of_states": {"bin_width_cm-1": 20, "percent_of_modes": [2, 5, 15, 15, 14, 13, 11, 12, 5, 1, 0], "percent_imaginary": 5.1}, "mean_frequency_cm-1": null, "zero_point_energy_meV_per_atom": null, "vibrational_entropy_J_per_K_mol_atoms": null, "isochoric_heat_capacity_J_per_K_mol_atoms": null}, "ground_state": {"method": "r²SCAN+rVV10", "program": "our DFT code", "energy_above_hull_meV_per_atom": 79, "magnetic_order": "none"}, "notes_on_the_results": {"notes": ["The imaginary modes weren't calculated again with more k-points, although too few can make one where the bands are steep.", "There are imaginary modes at 4 of the 8 wavevectors that were calculated. The lowest calculated mode is 80i cm⁻¹ at q = (0, 1/2, 0). It has 37% of its kinetic energy on S, 36% on Se and 27% on Sn. S moves furthest. So the crystal, as calculated, would distort at 0 K, unless zero-point motion prevents it. Heat can make such a structure stable, which harmonic phonons can't show.", "The sums over the modes don't count as values, since they need every mode to be real. With every imaginary mode, which is 5.1% of all, taken as a real one of the same size, the sums over the zone give a mean frequency of 93 cm⁻¹, a zero-point energy of 17.3 meV per atom, and at 298 K an entropy of 48.9 and a heat capacity of 24.4 J/(K·mol of atoms).", "It's calculated as a metal, without LO–TO splitting, so if the real crystal has a gap, the top of each band of modes may be too low."]}, "run_times": {"this_property": ["Our DFT code, r²SCAN+rVV10 single point, 77 runs: from 7 s (8 atoms, 432 k-points) to 79 s (16 atoms, 216 k-points) on 16 vCPUs, summing to 44 min.", "phonopy, phonon spectrum and thermal properties from given force constants (8 atoms): 2 s on 4 vCPUs (Intel Xeon).", "phonopy, phonon density of states from given force constants (8 atoms): 2 s on 4 vCPUs (Intel Xeon).", "phonopy, phonon dispersion from given force constants (8 atoms): 2 s on 4 vCPUs (Intel Xeon).", "Together these used 12 vCPU-hours."]}}